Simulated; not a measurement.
{"formula": "Pd3Pt", "space_group": "Pm-3m", "property": "electric field gradients and quadrupole couplings", "method": {"name": "r²SCAN", "program": "our DFT code", "known_error": "In our tests on 74 crystals, none a known magnet or with a U, 83 quadrupole couplings lay typically 10% from the measured ones, but small ones can be far off, and in four salts with nearly degenerate d orbitals Fe's Mössbauer splittings were mostly 1.6 to 3 times too large."}, "notes": ["The gradients are for atoms at rest. Vzz is the tensor's principal value of largest size. A coupling is the size of eQVzz/h, for the isotope's tabulated quadrupole moment Q (Stone, IAEA, INDC(NDS)-0833, 2021).", "Spin–orbit coupling is left out, which can move the gradients at and beside Pt. In our tests it moved some heavy elements' by next to nothing, and Bi's in Bi₂Se₃ by over half.", "The gradient at Pd is what is left of large parts that cancel. In our repeats of gradients over 0.3 × 10²¹ V/m² that passed our other checks, our DFT code's and VASP's sizes differed by over a quarter at 3 of 36 sites of Pd and 12 of 55 of Pt.", "The gradients are those of the magnetic state, whose order, uneven filling of the orbitals or slight distortion can give a site a gradient or an asymmetry that the structure's symmetry forbids. Where it makes a site's atoms differ, the largest is given. An NQR line leaves out the hyperfine field of that order, which would split it.", "The remaining notes are on the crystal's structure and ground state.", "The magnetic orders were compared without spin–orbit coupling, which is strong on Pt, and can change which is lowest."], "caution": "The crystal's structure or ground state is in some doubt; see the notes after the results.", "structure": {"cell": {"a": 3.916}, "sites": [["Pd", "3c", 0, 0.5, 0.5], ["Pt", "1a", 0, 0, 0]], "relaxed_in": "r²SCAN", "starting_structure": "a calculated one from the Alexandria database"}, "values": {"sites": {"Pd": {"Vzz_1e21_V_per_m2": -1.29, "asymmetry": 0.0, "Vzz_axis": "along ⟨100⟩", "isotope": "105Pd", "quadrupole_coupling_size_MHz": 20.6, "highest_NQR_line_MHz": 6.18}, "Pt": {"Vzz_1e21_V_per_m2": 0.0}}}, "ground_state": {"method": "r²SCAN", "program": "our DFT code", "energy_above_hull_meV_per_atom": 4, "magnetic_order": "ferromagnetic"}, "notes_on_the_results": {"notes": ["Among the atoms of Pd, Vzz lies along 3 different directions.", "By Löwdin's projections, Pd's d orbitals hold 9.25 electrons, and dxy + dx²−y² − (dxz + dyz)/2 − dz² is −0.06, with z along the axis of Vzz. These counts move charge from anions to cations, so they compare only between sites with like neighbours, and to about 0.03 electron. A positive imbalance makes Vzz more positive, but uneven p orbitals, which aren't counted, often outweigh it.", "The remaining notes are on the crystal's structure and ground state.", "DFT often gives a metal weak moments that the real one lacks, so this one's may not be real.", "Spin–orbit coupling takes the ground state's largest spin moment from 0.42 to 0.27 μB."]}, "run_times": {"this_property": ["Our DFT code, r²SCAN single point with electric field gradients (4 atoms, 16,000 k-points, spin-polarised): 27 s on 16 vCPUs (AMD EPYC).", "Our DFT code, r²SCAN single point with electric field gradients (4 atoms, 6,912 k-points, spin-polarised): 46 s on 4 vCPUs (AMD EPYC).", "Our DFT code, r²SCAN single point (4 atoms, 3,456 k-points, spin-polarised): 32 s on 4 vCPUs (AMD EPYC).", "Together these used 12 vCPU-minutes."]}}